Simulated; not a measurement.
{"material": "amorphous Hf₆₇Al₃₃ oxide", "nominal_atomic_percent": {"Al": 11.64, "Hf": 23.63, "O": 64.73}, "how_its_cells_were_made": "The learned potential PET-MAD-S 1.6 cooled 6 melts of about 102 atoms (starting temperature 4100 to 4400 K) at 90 to 98 K/ps, with its pressure corrected to DFT's, to 45% of their starting temperature, and then to 300 K in a few ps. VASP, in r²SCAN+rVV10 without spin, then relaxed each glass's atoms and volume at 0 K. Springs kept the hot anions from pairing. So fast a quench leaves more disorder than a real glass has, and the composition may really crystallise or unmix.", "cell": "Number 3 of 6. One cell's values scatter about the glass's.", "atoms_in_the_cell": {"Al": 12, "Hf": 24, "O": 66}, "structure": {"method": "A learned potential's quench, last relaxed in r²SCAN+rVV10 by our DFT code.", "cubic_cell_side_angstrom": 10.514, "positions_angstrom": {"Al": [[2.64, 8.33, 7.32], [8.15, 3.67, 6.04], [7.51, 7.28, 9.27], [5.23, 3.38, 1.27], [5.26, 2.12, 7.22], [9.05, 8.46, 6.79], [0.43, 9.86, 1.85], [5.36, 9.93, 8.52], [5.36, 4.71, 9.42], [9.58, 4.83, 9.0], [2.57, 2.44, 6.22], [2.68, 4.48, 3.21]], "Hf": [[0.37, 0.5, 7.62], [8.19, 4.87, 1.24], [5.26, 3.02, 4.17], [3.6, 8.67, 3.0], [0.73, 5.72, 6.23], [7.58, 2.52, 8.95], [3.9, 5.25, 6.51], [5.99, 5.97, 3.93], [10.22, 7.59, 9.51], [2.46, 5.5, 10.28], [8.32, 10.16, 9.73], [0.81, 6.74, 2.49], [5.61, 8.57, 5.89], [2.56, 1.45, 2.84], [2.73, 1.79, 9.61], [0.0, 2.2, 0.57], [5.47, 0.36, 0.89], [7.79, 8.61, 2.49], [7.81, 0.62, 5.88], [5.25, 6.94, 0.88], [10.09, 3.82, 3.78], [7.99, 1.34, 2.79], [2.36, 9.16, 10.24], [0.66, 9.17, 4.84]], "O": [[1.95, 8.72, 1.69], [9.91, 0.8, 2.02], [2.34, 5.53, 1.85], [6.8, 3.84, 0.08], [0.53, 1.86, 9.17], [4.47, 4.9, 0.47], [4.74, 3.38, 6.12], [8.71, 1.57, 10.41], [10.25, 7.51, 5.78], [6.49, 1.48, 4.45], [3.48, 1.95, 7.71], [5.59, 8.82, 1.55], [9.72, 3.96, 0.01], [8.57, 3.97, 7.89], [0.99, 1.73, 6.27], [8.69, 0.91, 7.94], [2.0, 3.58, 10.29], [7.51, 10.33, 1.32], [1.21, 5.24, 4.12], [4.4, 2.1, 0.22], [3.83, 5.22, 8.54], [9.77, 9.24, 8.3], [1.21, 3.05, 2.8], [8.68, 5.99, 10.02], [0.75, 6.6, 0.41], [1.71, 9.51, 6.43], [1.91, 7.79, 3.94], [4.06, 4.93, 4.34], [1.36, 10.46, 3.45], [7.1, 2.37, 6.79], [3.84, 3.16, 2.53], [1.8, 0.96, 0.88], [9.96, 8.48, 2.71], [3.32, 1.96, 4.67], [5.69, 3.25, 8.54], [8.06, 10.13, 3.85], [9.65, 5.53, 2.63], [4.19, 10.13, 9.91], [7.16, 6.59, 1.9], [9.64, 4.63, 5.6], [7.48, 9.12, 6.34], [5.37, 6.58, 5.91], [6.74, 8.9, 8.98], [2.15, 4.18, 6.36], [3.53, 7.42, 0.06], [6.1, 6.33, 9.58], [6.18, 1.93, 1.99], [9.71, 10.12, 5.92], [2.01, 10.5, 8.76], [0.43, 5.67, 8.31], [6.91, 4.43, 4.96], [8.48, 8.27, 0.06], [6.46, 0.75, 9.51], [2.51, 6.78, 6.47], [8.63, 7.13, 7.92], [6.11, 4.37, 2.59], [8.9, 2.31, 4.78], [4.26, 9.26, 4.71], [1.72, 7.9, 8.79], [0.21, 9.42, 0.09], [6.77, 7.85, 4.11], [8.85, 3.17, 2.27], [5.68, 0.34, 6.98], [3.96, 0.11, 2.29], [4.5, 6.88, 2.77], [4.36, 8.67, 7.58]]}}, "density": {"method": "The volume that VASP's r²SCAN+rVV10 gave after the learned potential's quench.", "known_error": "It was 4% from the measured density (root mean square) in 45 oxide glasses and dense films.", "g_per_cm3": 8.09}, "thermal_conductivity": {"method": "Calculated by the harmonic theory of Allen and Feldman, in r²SCAN+rVV10 without spin, by our plane-wave PAW DFT code. That relaxed the cell's atoms again at its volume, to 0.003 eV/Å, and found its force constants by perturbation theory, at 500 eV and Γ. They were interpolated to 4×4×4 wavevectors, with the long-ranged forces of the Born charges. A mode's diffusivity sums its couplings to the others by the heat flux, and we gave that sum's delta function a Gaussian's standard deviation of 1.3 meV, which is four spacings of the lower half of the modes. The modes have Bose–Einstein statistics, and the structure is frozen at every temperature. Anharmonicity, the long free paths of sound waves, any electrons' heat and a film's interfaces are left out.", "known_error": "It usually reads low, and it failed its check on films. For about 55 bulk oxide glasses at room temperature, it gave a median 0.8 of the measured value, and 0.65 to 1.1 for eight in ten. About a quarter of those were measured as diffusivities, which we multiplied by our own heat capacities. For 19 oxide and nitride films the median was 0.8 too, but that range was 0.5 to 1.6, and it predicted the changes between one laboratory's films no better than assuming none. In–Zn and In–Ga–Zn oxides read 0.45 to 0.75, and no oxide of Hf or Zr could be checked. Other temperatures are nearly unchecked, and the cold values can be much lower still, as Si₃N₄'s was at 100 K.", "at_300_k_w_per_m_k": 0.89, "along_x_y_and_z_at_300_k_w_per_m_k": [0.859, 0.942, 0.867], "by_temperature_w_per_m_k": {"100 K": 0.388, "150 K": 0.562, "200 K": 0.704, "250 K": 0.811, "300 K": 0.89, "400 K": 0.99, "500 K": 1.05, "600 K": 1.08}}, "dielectric_response": {"method": "Perturbation theory in r²SCAN+rVV10 by our DFT code, on a shifted 2×2×2 mesh, with the ions' part from the harmonic modes at Γ. One soft mode can dominate that part in a cell.", "known_error": "These weren't themselves checked against measurements. In 356 oxide cells both constants were a median 2% above those of a method in VASP, whose static constant erred by about 25% against measured oxides. That one was 1.6 to 1.8 times too high for five of nine films with much La or Zr, and only 0.4 to 0.6 of the four highest measured constants, those of Nb₂O₅, SrTa₂O₆, LaLuO₃ and a bismuth borate.", "electronic_dielectric_constant": 4.05, "static_dielectric_constant": 18.4, "mean_born_charges_e": {"Al": 3.02, "Hf": 4.92, "O": -2.34}}, "run_times": ["r²SCAN+rVV10 relaxation, perturbation theory with a field and Allen–Feldman sums in our DFT code (102 atoms): 670 s on 16 vCPUs (AMD EPYC)."]}